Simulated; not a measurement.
{"reaction": "TeH(NEt2) → TeH + NEt2", "what": "Loss of NEt2 from (diethylamido)hydridotellurium as a radical, in the gas", "ligands": {"NEt2": "diethylamido"}, "about": "Each species is calculated as one uncharged molecule in vacuum, in its lowest form found, whatever its form in a real solid, liquid or vapour. Molecules are chosen to fill series, and some have never been made.", "series": ["Loss of NEt2 from MH(NEt2) as a radical, in the gas", "Loss of X from TeHX as a radical, in the gas", "Loss of NEt2 from Te(NEt2)Z as a radical, in the gas"], "method": {"program": "The DFT code, in Gaussian basis sets, with all electrons and scalar relativity (X2C).", "structures": "Shapes, conformers and spins were searched with the learned potential OrbMol-v2. The lowest few of each spin were then relaxed in PBE0-D3(BJ), which also gave the harmonic vibrations. That used x2c-TZVPPall on C and H, and the energies' basis on other atoms.", "energies": "Single points on those structures, each with a search for lower electronic states, in x2c-TZVPPall (quadruple zeta from K on) with added diffuse functions, and with no counterpoise correction. Open shells are unrestricted, and so is a singlet where that lowers it. Each species has the spin that is lowest in ωB97M-V, which is the main method. ωB97M(2) is a double hybrid.", "CCSD(T)": "On restricted Hartree–Fock orbitals, in x2c-TZVPPall, plus MP2's change on going to x2c-QZVPPall with added diffuse functions. Hf to Hg instead have cc-pwCVTZ-PP and cc-pwCVQZ-PP, with core potentials. The valence is correlated, with any shells just under it, and the rest is frozen. It isn't extrapolated to a complete basis.", "thermal_terms": "An ideal gas at 1 bar, of rigid rotors with PBE0-D3(BJ)'s unscaled harmonic vibrations. The entropy of modes under about 100 cm⁻¹ is damped by Grimme's formula. Only one conformer counts, so entropies and free energies of floppy molecules are rough. All the methods share these terms, and the spin–orbit shift.", "charges_and_bond_orders": "Intrinsic charges and spin populations come from the DFT code's own form of intrinsic atomic orbitals, and bond orders are Wiberg–Mayer indices in similar orbitals.", "spin_orbit_coupling": "Its shift is that of self-consistent two-component PBE0, in a triple-zeta basis with spin–orbit core potentials on heavy atoms. A light degenerate radical has its first-order lowering instead, and a free F, Cl or Br atom has its hydride's shift plus that lowering (an atom's from the DFT code's built-in PBE atom)."}, "check_against_measurements": "This reaction counts as unchecked, as the check had too few cases like it. On 36 measured main-group bond enthalpies (nearly all to H, halogens or alkyls, and none of them to Ga or In), ωB97M-V is off by a mean of 10 kJ/mol (3.1%), and passes the marks that were set beforehand.", "check_of_the_search": "Of 139 random reactions that were searched again, with 2.5 times the effort and other random starts, 0 of 263 species and 2 of 32 saddles came out over 4 kJ/mol lower. The largest fall in a barrier was 41 kJ/mol (13%). The reaction enthalpies moved by a mean of 0.1 kJ/mol (0.04%). That leaves out 1 whose repeat hadn't ended.", "doubts": ["TeH has a degenerate ground state, whose spin–orbit lowering (about 22 kJ/mol to first order) is treated only roughly, and may be missed in part or wholly. Every method shares that error."], "products_less_reactants": {"enthalpy_at_298_K_kJ_per_mol": {"ωB97M-V": 156.9, "PBE0-D3(BJ)": 155.8, "r²SCAN-D4": 140.5, "ωB97M(2)": 171.0, "CCSD(T)": 169.0}, "agreement": "The 5 values agree on its sign. They span 31 kJ/mol, or 19% of ωB97M-V's.", "its_parts_kJ_per_mol": {"ωB97M-V electronic energy": 192.9, "spin–orbit shift": -24.3, "PBE0-D3(BJ) zero-point energy": -16.1, "heating to 298 K": 4.5}, "PBE0-D3(BJ)_entropy_at_298_K_J_per_mol_K": 158, "ωB97M-V_Gibbs_energy_at_1_bar_kJ_per_mol": {"298 K": 110, "500 K": 79, "700 K": 48}, "D3(BJ)_dispersion's_part_of_PBE0's_value_kJ_per_mol": 16.3}, "the_broken_bond_in_PBE0-D3(BJ)": {"ligand": "NEt2", "distances_Å": {"Te–N": 2.016}, "bond_order": 0.92, "relaxed_force_constant_N_per_m": 250, "ligand's_intrinsic_charge_e": -0.25, "ligand's_Bader_charge_e": -0.41, "electronic_energy_to_part_the_unrelaxed_fragments_kJ_per_mol": 206, "their_relaxation_afterwards_kJ_per_mol": {"the rest": 0, "the ligand": -14}}, "ceilings_on_the_rate": {"method": "A rough ceiling, as no path was searched: the equilibrium constant, times the rate at which the two products would rejoin if every collision of hard spheres 5 Å across did so, and at most kT/h. A barrier to rejoining, a change of spin or the need to line up makes the real rate lower, perhaps by powers of ten. It's the forward rate alone, in the high-pressure limit, so a small molecule at a reactor's pressure can be far slower, and a surface far faster. The rates aren't checked against measurements, and an error of 10 kJ/mol changes one 8-fold at 300 °C. The methods share their entropies, whose error can be tenfold too, and isn't in the spread.", "200 °C": {"log10_of_the_rate_per_s": {"ωB97M-V": 0.6, "PBE0-D3(BJ)": 0.7, "r²SCAN-D4": 2.4, "ωB97M(2)": -0.9, "CCSD(T)": -0.7}, "spread_across_methods_in_powers_of_ten": 3.4, "in_ωB97M-V": {"set_by": "the products' parting", "ΔH_kJ_per_mol": 157, "log10_of_the_prefactor_of_exp(−ΔH/RT)_per_s": 17.9}}, "300 °C": {"log10_of_the_rate_per_s": {"ωB97M-V": 3.6, "PBE0-D3(BJ)": 3.7, "r²SCAN-D4": 5.1, "ωB97M(2)": 2.3, "CCSD(T)": 2.5}, "spread_across_methods_in_powers_of_ten": 2.8, "in_ωB97M-V": {"set_by": "the products' parting", "ΔH_kJ_per_mol": 156, "log10_of_the_prefactor_of_exp(−ΔH/RT)_per_s": 17.8}}, "400 °C": {"log10_of_the_rate_per_s": {"ωB97M-V": 5.6, "PBE0-D3(BJ)": 5.7, "r²SCAN-D4": 6.9, "ωB97M(2)": 4.5, "CCSD(T)": 4.7}, "spread_across_methods_in_powers_of_ten": 2.4, "in_ωB97M-V": {"set_by": "the products' parting", "ΔH_kJ_per_mol": 155, "log10_of_the_prefactor_of_exp(−ΔH/RT)_per_s": 17.7}}}, "species": [{"species": "TeH(NEt2)", "name": "(diethylamido)hydridotellurium", "formula": "C4H11NTe", "spin": "singlet", "starts_relaxed": {"by the learned potential": 36, "by DFT, until clearly higher": 3}, "in_PBE0-D3(BJ)": {"bonds_to_the_centre": [{"ligand": "H", "count": 1, "distances_Å": {"Te–H": 1.678}, "bond_order": 0.94, "relaxed_force_constant_N_per_m": 244, "ligand's_intrinsic_charge_e": -0.06}, {"ligand": "NEt2", "count": 1, "distances_Å": {"Te–N": 2.016}, "bond_order": 0.92, "relaxed_force_constant_N_per_m": 250, "ligand's_intrinsic_charge_e": -0.25}], "angles_degrees": {"H–Te–N": [99]}, "centre's_charge_e": {"intrinsic": 0.31, "Bader": 0.66}, "dipole_moment_D": 1.14, "highest_filled_level_eV": -6.19, "orbital_gap_eV": 5.37, "zero_point_energy_kJ_per_mol": 381.5, "entropy_at_298_K_J_per_mol_K": 392, "strongest_harmonic_infrared_bands_[cm⁻¹,km/mol]": [[694, 39], [2044, 88], [2975, 49], [3016, 42], [3126, 75]], "atoms_Å": "Te 0.000 0.000 0.000; H 0.151 0.039 -1.671; C -1.429 -2.828 -1.675; C -1.251 -2.669 -0.175; N -0.033 -1.999 0.262; C 1.188 -2.729 -0.052; C 2.353 -2.345 0.832; H -0.618 -3.408 -2.119; H -1.464 -1.855 -2.170; H -2.365 -3.346 -1.892; H -1.251 -3.658 0.300; H -2.099 -2.120 0.239; H 0.955 -3.789 0.106; H 1.476 -2.632 -1.110; H 2.099 -2.486 1.883; H 2.631 -1.299 0.686; H 3.223 -2.960 0.596"}}, {"species": "TeH", "name": "tellurium monohydride", "formula": "HTe", "spin": "doublet", "⟨S²⟩_in_ωB97M-V": 0.753, "starts_relaxed": {"by the learned potential": 8, "by DFT, until clearly higher": 1}, "in_PBE0-D3(BJ)": {"bonds_to_the_centre": [{"ligand": "H", "count": 1, "distances_Å": {"Te–H": 1.659}, "bond_order": 1.0, "relaxed_force_constant_N_per_m": 273, "ligand's_intrinsic_charge_e": 0.0}], "centre's_charge_e": {"intrinsic": 0.0, "Bader": 0.21}, "centre's_intrinsic_spin_population": 1.03, "dipole_moment_D": 0.15, "highest_filled_level_eV": -6.45, "orbital_gap_eV": 2.22, "zero_point_energy_kJ_per_mol": 12.9, "entropy_at_298_K_J_per_mol_K": 213, "strongest_harmonic_infrared_bands_[cm⁻¹,km/mol]": [[2153, 36]], "atoms_Å": "Te 0.000 0.000 0.000; H -0.089 0.366 1.616"}}, {"species": "NEt2", "name": "diethylaminyl radical", "formula": "C4H10N", "smiles": "CC[N]CC", "spin": "doublet", "⟨S²⟩_in_ωB97M-V": 0.754}], "run_times": ["search over shapes, conformers and spins, with the learned potential OrbMol-v2, 3 runs (2 to 17 atoms): 10 to 105 s each on 4 vCPUs (AMD EPYC).", "PBE0-D3(BJ) relaxations and vibrations, in the DFT code (17 atoms): 213 s on 8 vCPUs (AMD EPYC).", "single points in four functionals, with PBE0's charges and bond orders, in the DFT code (17 atoms): 138 s on 8 vCPUs (AMD EPYC).", "PBE0-D3(BJ) relaxations and vibrations, in the DFT code, 2 runs (2 to 15 atoms): 12 to 48 s each on 4 vCPUs (AMD EPYC).", "single points in four functionals, with PBE0's charges and bond orders, in the DFT code, 2 runs (2 to 15 atoms): 10 to 64 s each on 4 vCPUs (AMD EPYC).", "PBE0 single points without and with spin–orbit coupling, in the DFT code, 3 runs (2 to 17 atoms): 4 to 57 s each on 4 vCPUs (AMD EPYC).", "CCSD(T) in a triple-zeta basis, and MP2 in a quadruple-zeta one, in the DFT code, 2 runs (15 to 17 atoms): 129 to 181 s each on 16 vCPUs (AMD EPYC).", "CCSD(T) in a triple-zeta basis, and MP2 in a quadruple-zeta one, in the DFT code (2 atoms): 5 s on 4 vCPUs (AMD EPYC).", "PBE0-D3(BJ) single points of the two unrelaxed fragments, in the DFT code (15 atoms): 7 s on 4 vCPUs (AMD EPYC)."]}